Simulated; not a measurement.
{"formula": "Bi2ZnZrO6", "space_group": "R3", "property": "point defect", "of": {"defect": "Zr on Zn's site"}, "method": {"name": "r²SCAN supercell at one k-point, searched from several starting structures in PBEsol, corrected for its size, and set against HSE06's band edges", "program": "VASP 6.6.1, with our DFT code for the band edges and the permittivity, and pydefect 0.10.1 for the correction"}, "notes": ["Charges from +2 to 0 were calculated, in a supercell of 60 atoms whose images lie 10.0 Å apart. There, at one mean-value k-point, away from Γ, VASP relaxed eleven defect structures with PBEsol, and then, with r²SCAN, the best at each charge that the defect held. A relaxation stops, often at its first step in the second functional, once it is predicted to gain under 4 meV more in the first or 8 meV in the second, and that gain is counted. One that runs out of steps may have up to 50 meV left. The size correction (after Kumagai and Oba) uses a static permittivity of 26 to 39 by axis.", "Each charge's spin was chosen at a k-point that splits degenerate levels, and in PBEsol unless another came close there, so a higher one may be the true one. Only the nearest neighbours are listed, so longer bonds may be left out. In such a compound of Bi, HSE06's gap may be too wide as well as too narrow, and the levels' depths err with it. The edges' error also passes into the formation energies of charged states, and of those with a shallow or localised carrier.", "The remaining notes are on the crystal's structure and ground state.", "With spin–orbit coupling a gap in r²SCAN is usually too narrow, so it needn't be nearer the real one than the gap without."], "caution": "Some of these results are doubtful; see the notes after them.", "structure": {"cell": {"a": 5.761, "c": 14.417}, "sites": [["Bi", "3a", 0, 0, 0], ["Bi", "3a", 0, 0, 0.4999], ["Zn", "3a", 0, 0, 0.2215], ["Zr", "3a", 0, 0, 0.7154], ["O", "9b", 0.0991, 0.3549, 0.7763], ["O", "9b", 0.0974, 0.7345, 0.2766]], "relaxed_in": "r²SCAN", "starting_structure": "a calculated one from the Alexandria database"}, "values": {"host_band_gap_eV": 4.26, "stable_charges": [2, 0], "further_charges_may_be_stable": true, "transition_levels": [{"charges": "+2/0", "above_valence_band_eV": 3.14, "below_conduction_band_eV": 1.12}], "formation_energy_with_fermi_level_at_valence_band_top_eV": {"+2": -4.74, "+1": -1.49, "0": 1.55}, "formation_energy_with_fermi_level_in_mid_gap_eV": -0.48, "growth_for_these_energies": {"favours_the_defect": "most", "chemical_potentials_from_elements_at_0_K_eV": {"Zr": -6.95, "Zn": -1.13}, "in_equilibrium_with": ["the phases into which the crystal would decompose, in its place", "elemental Bi", "solid Bi₂O₃ from the Materials Project", "solid ZnO from the Materials Project", "solid ZrO₂ from the Materials Project"]}, "opposite_growth": {"chemical_potentials_from_elements_at_0_K_eV": {"Zr": -9.03, "Zn": -2.17}, "in_equilibrium_with": ["the phases into which the crystal would decompose, in its place", "O₂ gas at 1000 K and 1 bar", "solid ZnO from the Materials Project", "solid ZrO₂ from the Materials Project"], "adds_to_formation_energy_eV": 1.04}, "capture_of_a_carrier": {"charge_before": 0, "captures": "hole", "zero_phonon_line_eV": 3.04, "relaxation_energy_eV": 0.72, "mean_phonon_energy_meV": 46, "huang_rhys_factor": 15.7, "classical_barrier_to_nonradiative_capture_eV": 1.87, "emission_peak_if_radiative_eV": 2.32, "emission_width_at_300_K_eV": 0.51}}, "ground_state": {"method": "r²SCAN", "program": "our DFT code", "energy_above_hull_meV_per_atom": 74, "magnetic_order": "none"}, "notes_on_the_results": {"notes": ["Aligned by the mean electrostatic potential, HSE06's valence-band top lies 0.63 eV below r²SCAN's, and its conduction-band bottom 0.19 eV above r²SCAN's, whose gap is 3.45 eV with the supercell's settings. These values leave out spin–orbit coupling, which narrows the ground state's gap by 0.44 eV. Unless it is said below, a deep level stays put while those edges move, so its depth changes by that edge's shift.", "The level (+2/0) takes more than one electron at once (negative U), and there the charge +1 lies 0.10 eV higher.", "At a charge of +2, it has 6 O at 2.04 to 2.19 Å, where Zn had 6 O at 2.04 to 2.29 Å. At a charge of 0, it has 6 O at 2.09 to 2.13 Å, where Zn had 6 O at 2.04 to 2.29 Å, and one Bi atom has moved 0.8 Å away from the defect's site.", "These energies put the crystal 74 meV per atom above its competing phases of other formulas, so it is taken as level with them, which narrows the chemical potentials' range or fixes them.", "At a charge of 0 the defect can capture a hole from the valence-band top, which frees 3.04 eV. The atoms then move, by 3.3 amu^½ Å in mass-weighted distance, and give 0.72 eV to phonons, so the emission peaks at 2.32 eV. Of that relaxation, 0.26 eV is the correction for the cell's size, mostly for the ions' polarisation beyond it. The motion and its forces are only those within the cell. By the forces that set off that motion, the phonons' mean energy is 46 meV, and so the Huang–Rhys factor is 16. That makes the band 0.43 eV wide at half its height in the cold, and 0.51 eV at 300 K. The two states' parabolas cross 1.9 eV up, which is the classical barrier to capture without light. Any error in HSE06's gap passes into these energies. This capture is at the level (+1/0), 3.04 eV above the valence-band top and 1.22 eV below the conduction-band bottom. That isn't among the levels above, since the state at a charge of +1 misses being stable by 0.10 eV where it comes nearest. In that state, with one unpaired electron and 63% of the atoms' spin on one Bi, it has 6 O at 2.09 to 2.13 Å, where Zn had 6 O at 2.04 to 2.29 Å, and one Bi atom has moved 0.7 Å away from the defect's site. Stiff modes rule the phonons' mean energy, so the Huang–Rhys factor is a lower bound. This isn't the light of a transition within Zr's own d or f shells, which wasn't calculated. The hole is taken from its band's edge, though by this method it first traps itself in this crystal, by 0.51 eV, which would lower the zero-phonon line by as much. In our tests in GaN, this method's emission peaks were 0.15 to 0.9 eV too low.", "Where Zr has a partly filled d or f shell, its levels are less sure, since r²SCAN misplaces such a shell. No run was made at a negative charge, since the search stops where PBEsol shows no level of the defect's own for more electrons, so such a state isn't ruled out.", "O₂ is taken as no richer than at 1000 K and 1 bar, and all else is at 0 K. With the Fermi level less than 2.37 eV above the valence-band top its energy is below zero, so it would form until it had pushed the Fermi level back. No growth is in equilibrium with so unstable a crystal. Its own atoms' chemical potentials are on average 0.07 eV higher than those that are used, and one element's may be many times that, which would shift the formation energies, but not the levels.", "The remaining notes are on the crystal's structure and ground state.", "Without spin–orbit coupling, a wide gap in r²SCAN of an oxide of Bi is typically within about 10% of the measured edge of absorption."], "on_the_method": {"known_error": "This sort of defect wasn't checked systematically, but donors' levels deeper than 0.1 eV were 0.4 eV from measured ones on average, and anion vacancies' 0.6 eV; formation energies were 0.5 eV off for Schottky and Frenkel pairs, nearly all in halides, and a like calculation of neutral oxygen vacancies was 0.8 eV off."}}, "run_times": {"this_property": ["Our DFT code, r²SCAN single point (10 atoms, 4×4×4 k-mesh): 6 s on 4 vCPUs (AMD EPYC).", "Our DFT code, HSE06 single point with band energies (10 atoms, 50 k-points, bands at 2 k-points): 28 s on 16 vCPUs (Intel Xeon).", "Our DFT code, r²SCAN single point with band energies (10 atoms, 5×5×5 k-mesh, bands at 4 k-points): 9 s on 4 vCPUs (AMD EPYC).", "Our DFT code, r²SCAN DFPT Γ-point phonons, permittivity and Born charges with their ground state (10 atoms, 4×4×4 k-mesh, further k-points of its own for the field's response): 21 s on 16 vCPUs (AMD EPYC).", "pydefect, finite-size charge corrections, 10 runs: 1 to 3 s each on 4 vCPUs (AMD EPYC), summing to 20 s.", "Its runs, timed or not, include those on the perfect crystal, and any on an element, but not those behind its hull of competing phases."]}}